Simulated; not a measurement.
{"formula": "CaCrF5", "space_group": "C2/c", "property": "magnetic ground state among collinear orders", "method": {"name": "r²SCAN+U (U = 1 eV on Cr)", "program": "dft", "known_error": "On oxides and halides with a U in our tests, it told rightly whether a magnet has a net moment or is an antiferromagnet in 158 of 184, missed measured ordered moments by 0.3 μB on average, and gave an order to 10 of 11 that really have none. Its competing phases and elements may have used any of our builds. Put on one zero, their energies agreed within 0.13 meV per atom in nine of ten, but about one magnetic run in fifty ended in another state."}, "notes": ["The moments are spins alone, and a site's is that within a sphere whose radius is about 0.4 of its atom's shortest bond.", "In our tests on five chlorides and bromides, the gap in r²SCAN with a U was up to 1.5 eV too narrow. We have tested no fluoride, whose gap may be several eV too narrow."], "caution": "Some of these results are doubtful; see the notes after them.", "structure": {"cell": {"a": 8.965, "b": 6.46, "c": 7.534, "beta": 114.89}, "sites": [["Ca", "4e", 0, 0.4554, 0.25], ["Cr", "4a", 0, 0, 0], ["F", "4e", 0, 0.0755, 0.25], ["F", "8f", 0.0121, 0.2932, 0.9711], ["F", "8f", 0.23, 0.0216, 0.6185]], "relaxed_in": "r²SCAN+U (U = 1 eV on Cr)", "starting_structure": "a calculated one from the Open Quantum Materials Database"}, "values": {"magnetic_order": "antiferromagnetic", "kind_of_order_is_decided_in_this_method": true, "net_moment_μB_per_formula_unit": 0.0, "site_moments_μB": {"Cr": [2.37, -2.37]}, "list_of_orders": [{"order": "the ground state's order (spins opposed in all of the Cr–Cr pairs at 3.77 Å, half at 5.52 Å and none at 6.46 Å)", "energy_meV_per_magnetic_atom": -1.9}, {"order": "spins opposed in all of the Cr–Cr pairs at 3.77 Å, half at 5.52 Å and all at 6.46 Å", "energy_meV_per_magnetic_atom": -1.8}, {"order": "spins opposed in half of the Cr–Cr pairs at 3.77 Å, 3/4 at 5.52 Å and none at 6.46 Å", "energy_meV_per_magnetic_atom": -0.8}, {"order": "spins opposed in half of the Cr–Cr pairs at 3.77 Å, 1/4 at 5.52 Å and none at 6.46 Å", "energy_meV_per_magnetic_atom": -0.8}, {"order": "parallel spins", "energy_meV_per_magnetic_atom": 0}]}, "ground_state": {"method": "r²SCAN+U", "program": "dft", "energy_above_hull_meV_per_atom": 7}, "notes_on_the_results": {"notes": ["By their coarse meshes of k-points, the list's energies can be several meV off.", "The crystal's relaxation moved far from the starting structure.", "Spins are opposed in all of the Cr–Cr pairs at 3.77 Å. The spins form alternating (001) layers, 3.4 Å apart. The pairs that F bridges at over 140° are Cr–F–Cr at 3.77 Å (151°), all opposed.", "This is the lowest state found from nine collinear starts. The list's distances and energies, per Cr, are from rougher runs with fewer k-points, on the structure relaxed from parallel spins. With the full k-points, and relaxed only where that promised a gain, this state lies 1.8 meV per Cr below parallel spins. Relaxing this order promised next to no gain, so its structure is the one to which the parallel start relaxed. The list leaves out further states, from 0.0 up."]}}